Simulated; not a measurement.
{"formula": "SrPtIn6", "space_group": "P4/mmm", "property": "surface energy and work function", "of": {"face": "(1 0 0)", "termination": "half a plane of In, with SrPtIn2 at 2.36 Å beneath it as cut"}, "method": {"name": "r²SCAN on a slab", "program": "dft", "known_error": "In our r²SCAN tests, work functions were 0.2 eV too low on average and up to 0.7 (37 faces of 16 crystals), and five elements' mean surface energies within 21% of measurement; compounds' are untested."}, "notes": ["The surface stress is rough: in our test on one face of a metal, it went from 0.8 to 1.9 N/m with the mesh and the thickness.", "The cut leaves half of one plane on each side, and a face that ends in a whole plane can have very different values.", "The cut breaks 18.2 In–In (2.76 to 3.33 Å), 13.6 Sr–In (3.60 to 3.93 Å) and 4.5 Pt–In (2.80 Å) bonds per nm², for the two new faces together.", "The slab is bare and stoichiometric. A learned potential (PET-OMat) chose its cut and starting positions, from which r²SCAN relaxed it. A reconstruction may have been missed, and no other thickness was tried.", "The values leave out spin–orbit coupling."], "structure": {"cell": {"a": 4.709, "c": 9.338}, "sites": [["Sr", "1a", 0, 0, 0], ["Pt", "1b", 0, 0, 0.5], ["In", "2h", 0.5, 0.5, 0.1478], ["In", "4i", 0, 0.5, 0.3371]], "relaxed_in": "r²SCAN", "starting_structure": "a calculated one from the Open Quantum Materials Database", "slab": {"atoms": 24, "thickness_A": 14.1, "surface_cell": {"a": 4.71, "b": 9.34, "gamma": 90.0}}}, "values": {"surface_energy_J_per_m2": 0.85, "work_function_eV": 4.11, "tensile_surface_stress_averaged_over_directions_N_per_m": 0.8, "outer_atoms_move_out_from_slab_middle_A": {"In": {"least": -0.31, "greatest": -0.18}}}, "ground_state": {"method": "r²SCAN", "program": "dft", "energy_above_hull_meV_per_atom": 5, "magnetic_order": "none"}, "notes_on_the_results": {"notes": ["Another cut of this face gives 0.69 J/m², as the mean of its two sides.", "Another cut of this face gives 0.82 J/m², as the mean of its two sides."]}, "run_times": {"this_property": ["The learned potential PET-OMat, first guess at the structure, which DFT may not use (8 atoms): 13 s on 4 vCPUs (Intel Xeon).", "The learned potential PET-OMat, screening and relaxations of candidate slabs, 3 runs (at most 112 atoms): from 35 s (1 face) to 4.5 min (12 faces) on 16 vCPUs (Intel Xeon), summing to 5.8 min.", "r²SCAN relaxation in a fixed cell, 6 runs (cell with vacuum): from 20 s (16 atoms, 64 k-points, 4 steps) to 53 s (32 atoms, 24 k-points, 5 steps) on 16 vCPUs, summing to 4.1 min.", "r²SCAN single point, 8 runs: from 18 s (8 atoms, 1,200 k-points) to 60 s (32 atoms, 60 k-points, cell with vacuum) on 16 vCPUs, summing to 5.3 min.", "r²SCAN single point, 2 runs (8 atoms, 1,008 k-points): 26 to 46 s each on 4 vCPUs (Intel Xeon).", "Together these used 4.2 vCPU-hours.", "These runs were for 6 cuts of its faces together."]}}